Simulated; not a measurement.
{"material": "amorphous Ga₀.₈Si₀.₂O₁.₁₆N₀.₂₉ on GaAs", "family": "amorphous insulators on silicon, germanium and other cubic channels", "design": {"channel": "GaAs", "host": "Ga", "guest": "Si", "share": 0.2, "nitrogen": 0.2}, "what": "one cell of amorphous Ga₀.₈Si₀.₂O₁.₁₆N₀.₂₉", "formula": "Ga41N15O59Si10", "method": "Quenched from the melt with the learned potential PET-MAD, which also gave the vibrations, and relaxed with its cell in r²SCAN (our DFT code). The gap with vibrations is from one snapshot, so its difference from the gap at rest is noisy. A gap is at Γ. It passes over one filled level for every 20 anions, and up to as many empty ones that are spread over fewer than ten atoms. The optical permittivity is from r²SCAN in VASP.", "check_against_measurements": {"summary": "This method failed its check, against internal photoemission from one group on 12 channels and photoemission from seven groups on silicon. Between channels, a change in the insulator's conduction edge over the channel's valence edge was 0.68 eV off (root mean square), where 0.5 was allowed and predicting no change gives 0.70. A change of insulator was 0.69 eV off for electrons, against 0.64, and 0.87 for holes, against 0.92. Without silica, both were about twice as far off as predicting no change. Against internal photoemission, the conduction edges of insulators other than silica lay 0.5 eV too low on silicon, on average, and 0.5 eV too high on germanium. Barriers for holes were 0.7 eV too high on average, and Al₂O₃'s and HfO₂'s on silicon 0.9 to 2.3 eV too high. Nine of the alloy channels weren't compared, SiGe among them. The channel's gap, which the barrier for electrons subtracts, is unchecked, as are the density, the permittivity and the bonds.", "properties": {}}, "caveats": ["By our own rule, a cell is partly crystallised if its cations' strongest Bragg peak is over half a perfect crystal's. Glassy ones have 0.15 to 0.4 of it, and some lie between.", "The hybrid's gaps of these glasses can miss those of real films by about 2 eV either way. Silica's is 9.9 eV against a measured 8.9 (Afanas'ev and Stesmans, 2000)."], "quench_ps": 14.1, "partly_crystallised": false, "density_g_cm3": 4.053, "optical_permittivity_zz": 3.151, "gap_ev": {"r2scan": 2.443, "hse06": 3.462, "dielectric_dependent_pbe0": 4.819, "dielectric_dependent_pbe0_with_vibrations": 4.777}, "cations": {"Ga": {"anions_around": 4.122, "median_bond_angstrom": 1.893}, "Si": {"anions_around": 4.0, "median_bond_angstrom": 1.627}}, "largest_force_left_ev_angstrom": 0.055, "structure_from_learned_potential": {"lattice_angstrom": [[12.109, 0.0, 0.0], [0.0, 12.109, 0.0], [0.0, 0.0, 12.109]], "sites_fractional": [["Ga", 0.8787, 0.3057, 0.8313], ["N", 0.6438, 0.3294, 0.0431], ["O", 0.5877, 0.798, 0.4207], ["O", 0.9816, 0.7041, 0.4626], ["Ga", 0.2617, 0.5185, 0.862], ["Ga", 0.7489, 0.958, 0.1132], ["O", 0.233, 0.7956, 0.2244], ["Si", 0.6676, 0.4302, 0.9461], ["Ga", 0.5014, 0.6317, 0.5768], ["Ga", 0.6953, 0.6925, 0.986], ["Ga", 0.6024, 0.2098, 0.4875], ["O", 0.9767, 0.3901, 0.7631], ["O", 0.7969, 0.4288, 0.9009], ["O", 0.4709, 0.2333, 0.4219], ["O", 0.631, 0.7048, 0.6238], ["Ga", 0.7202, 0.1077, 0.7903], ["Ga", 0.5375, 0.6884, 0.3238], ["O", 0.6293, 0.0485, 0.4608], ["Ga", 0.2181, 0.794, 0.7814], ["Ga", 0.6434, 0.7988, 0.7521], ["N", 0.9437, 0.414, 0.4155], ["Ga", 0.8419, 0.3144, 0.47], ["O", 0.3013, 0.1036, 0.3493], ["O", 0.1865, 0.7207, 0.6373], ["O", 0.7918, 0.8062, 0.7562], ["O", 0.7927, 0.8506, 0.4484], ["O", 0.3535, 0.2707, 0.243], ["Si", 0.7487, 0.5862, 0.2871], ["O", 0.7691, 0.8143, 0.0679], ["O", 0.6094, 0.053, 0.062], ["Si", 0.0437, 0.5041, 0.7455], ["O", 0.4215, 0.3405, 0.7661], ["O", 0.4496, 0.4398, 0.146], ["Ga", 0.9987, 0.5528, 0.1669], ["O", 0.5646, 0.1655, 0.6287], ["O", 0.3691, 0.8186, 0.8058], ["O", 0.1106, 0.8445, 0.8975], ["O", 0.6656, 0.6769, 0.2379], ["O", 0.4105, 0.0017, 0.5697], ["Ga", 0.9323, 0.3074, 0.0771], ["Ga", 0.9102, 0.5299, 0.9383], ["O", 0.2201, 0.9317, 0.7052], ["N", 0.4134, 0.674, 0.2411], ["Si", 0.0055, 0.3466, 0.3106], ["Ga", 0.6465, 0.4701, 0.4451], ["Ga", 0.0326, 0.701, 0.6105], ["Si", 0.4852, 0.458, 0.7643], ["Ga", 0.5882, 0.1941, 0.0007], ["Ga", 0.0918, 0.9611, 0.6181], ["Ga", 0.8814, 0.7328, 0.1363], ["O", 0.955, 0.8333, 0.2501], ["O", 0.5487, 0.9181, 0.7106], ["O", 0.0334, 0.0475, 0.927], ["O", 0.4184, 0.2038, 0.013], ["O", 0.681, 0.4666, 0.2724], ["O", 0.5984, 0.4409, 0.8338], ["Ga", 0.4937, 0.2089, 0.7562], ["O", 0.2199, 0.6679, 0.8788], ["N", 0.6926, 0.3317, 0.4822], ["Ga", 0.3474, 0.1039, 0.9271], ["Ga", 0.037, 0.1153, 0.4508], ["O", 0.8286, 0.0237, 0.8656], ["N", 0.0362, 0.6942, 0.0927], ["O", 0.1621, 0.084, 0.5377], ["O", 0.0046, 0.5562, 0.6251], ["Ga", 0.375, 0.7972, 0.1512], ["Ga", 0.3546, 0.3274, 0.0809], ["O", 0.1033, 0.9434, 0.0995], ["Ga", 0.1548, 0.4304, 0.0933], ["Ga", 0.5754, 0.0136, 0.5988], ["N", 0.8984, 0.2221, 0.9594], ["N", 0.0026, 0.6011, 0.8425], ["O", 0.8678, 0.0379, 0.0805], ["O", 0.9728, 0.038, 0.6871], ["Si", 0.267, 0.7439, 0.5271], ["O", 0.2425, 0.8659, 0.4761], ["Ga", 0.7097, 0.727, 0.4959], ["O", 0.0821, 0.4383, 0.2489], ["Ga", 0.3635, 0.565, 0.1066], ["Ga", 0.8766, 0.9218, 0.7317], ["N", 0.5944, 0.734, 0.8822], ["Si", 0.9077, 0.082, 0.961], ["Si", 0.124, 0.9603, 0.9708], ["O", 0.1923, 0.2761, 0.115], ["O", 0.499, 0.1106, 0.2421], ["Ga", 0.6715, 0.9248, 0.3794], ["O", 0.3914, 0.7298, 0.5715], ["Ga", 0.9205, 0.5672, 0.4227], ["Ga", 0.2663, 0.6571, 0.2955], ["O", 0.7496, 0.023, 0.6608], ["Ga", 0.8654, 0.1241, 0.6202], ["N", 0.6029, 0.1701, 0.8541], ["Ga", 0.6004, 0.4358, 0.1464], ["O", 0.0177, 0.9592, 0.458], ["O", 0.2277, 0.5598, 0.1829], ["O", 0.2485, 0.005, 0.957], ["O", 0.0007, 0.838, 0.6629], ["Ga", 0.092, 0.8176, 0.1752], ["O", 0.9229, 0.2853, 0.2239], ["O", 0.5121, 0.4978, 0.6409], ["Ga", 0.2099, 0.22, 0.2557], ["O", 0.1746, 0.4753, 0.7506], ["O", 0.6377, 0.5383, 0.0267], ["O", 0.4411, 0.929, 0.1382], ["N", 0.8818, 0.6062, 0.2514], ["Ga", 0.9407, 0.8429, 0.4013], ["O", 0.3881, 0.092, 0.7856], ["O", 0.8296, 0.6298, 0.0188], ["N", 0.9015, 0.1757, 0.484], ["Ga", 0.4445, 0.7096, 0.8862], ["O", 0.3866, 0.6995, 0.0277], ["O", 0.2299, 0.6508, 0.438], ["Ga", 0.3833, 0.9473, 0.7146], ["O", 0.0922, 0.2376, 0.3485], ["Si", 0.4152, 0.1769, 0.319], ["O", 0.8104, 0.2218, 0.7268], ["N", 0.9978, 0.4472, 0.0481], ["Ga", 0.2872, 0.0112, 0.4819], ["O", 0.4101, 0.5574, 0.8244], ["Si", 0.5448, 0.0053, 0.173], ["Ga", 0.0795, 0.6926, 0.9402], ["N", 0.6563, 0.9496, 0.234], ["O", 0.5337, 0.5736, 0.4347], ["N", 0.2835, 0.4526, 0.0038], ["N", 0.7593, 0.5894, 0.4346]]}, "structure_after_r2scan": {"lattice_angstrom": [[12.257, 0.02, -0.214], [0.02, 11.714, -0.113], [-0.214, -0.113, 12.256]], "sites_fractional": [["Ga", 0.8735, 0.3043, 0.8273], ["N", 0.651, 0.33, 0.0376], ["O", 0.5913, 0.8033, 0.4225], ["O", 0.9868, 0.7016, 0.4608], ["Ga", 0.2628, 0.5125, 0.8653], ["Ga", 0.747, 0.969, 0.1182], ["O", 0.2358, 0.7989, 0.2257], ["Si", 0.6704, 0.4329, 0.943], ["Ga", 0.5015, 0.6281, 0.5731], ["Ga", 0.6964, 0.6982, 0.9855], ["Ga", 0.5987, 0.2133, 0.4937], ["O", 0.9751, 0.3816, 0.7617], ["O", 0.7952, 0.4327, 0.8955], ["O", 0.4666, 0.242, 0.4285], ["O", 0.6324, 0.6995, 0.6196], ["Ga", 0.7187, 0.1001, 0.7833], ["Ga", 0.5372, 0.6895, 0.3257], ["O", 0.6215, 0.0495, 0.4635], ["Ga", 0.2174, 0.7927, 0.785], ["Ga", 0.6454, 0.7942, 0.7499], ["N", 0.9398, 0.411, 0.4093], ["Ga", 0.8413, 0.312, 0.4657], ["O", 0.3005, 0.1052, 0.3494], ["O", 0.1917, 0.7151, 0.6341], ["O", 0.7926, 0.7964, 0.749], ["O", 0.7982, 0.8516, 0.4485], ["O", 0.3478, 0.2772, 0.2463], ["Si", 0.7475, 0.5923, 0.2827], ["O", 0.763, 0.8186, 0.0757], ["O", 0.6093, 0.0564, 0.0689], ["Si", 0.0442, 0.4973, 0.7484], ["O", 0.4182, 0.3369, 0.7704], ["O", 0.4554, 0.4383, 0.1424], ["Ga", 0.9967, 0.5543, 0.1674], ["O", 0.5622, 0.1649, 0.6304], ["O", 0.3679, 0.8179, 0.8086], ["O", 0.1131, 0.8469, 0.902], ["O", 0.6593, 0.6827, 0.2384], ["O", 0.4037, 0.0011, 0.5711], ["Ga", 0.9301, 0.305, 0.0736], ["Ga", 0.9118, 0.5312, 0.9367], ["O", 0.2187, 0.9308, 0.7066], ["N", 0.4123, 0.6732, 0.2433], ["Si", 0.0044, 0.3451, 0.3072], ["Ga", 0.6518, 0.47, 0.4338], ["Ga", 0.0396, 0.6949, 0.6078], ["Si", 0.4808, 0.4579, 0.7669], ["Ga", 0.5902, 0.1927, 0.9947], ["Ga", 0.0906, 0.9639, 0.6222], ["Ga", 0.8835, 0.7395, 0.1343], ["O", 0.9601, 0.8411, 0.2525], ["O", 0.5467, 0.9134, 0.7052], ["O", 0.0299, 0.0504, 0.9312], ["O", 0.423, 0.2035, 0.0129], ["O", 0.683, 0.4663, 0.2675], ["O", 0.5966, 0.4414, 0.8329], ["Ga", 0.4933, 0.2039, 0.7566], ["O", 0.2193, 0.6663, 0.8813], ["N", 0.6949, 0.3312, 0.4809], ["Ga", 0.3481, 0.1055, 0.9231], ["Ga", 0.0394, 0.1207, 0.4564], ["O", 0.8291, 0.0147, 0.8611], ["N", 0.0363, 0.6982, 0.0949], ["O", 0.1642, 0.0909, 0.5423], ["O", 0.0076, 0.5489, 0.6284], ["Ga", 0.3752, 0.8001, 0.1553], ["Ga", 0.3539, 0.3235, 0.0864], ["O", 0.1099, 0.9528, 0.1034], ["Ga", 0.1546, 0.4297, 0.0919], ["Ga", 0.5607, 0.0081, 0.5917], ["N", 0.8878, 0.2216, 0.9547], ["N", 0.0055, 0.5977, 0.8452], ["O", 0.8687, 0.0363, 0.0771], ["O", 0.9735, 0.0398, 0.6896], ["Si", 0.2671, 0.7399, 0.5257], ["O", 0.2394, 0.864, 0.4741], ["Ga", 0.7122, 0.7293, 0.4989], ["O", 0.0783, 0.4423, 0.2521], ["Ga", 0.3637, 0.5643, 0.1066], ["Ga", 0.8784, 0.9156, 0.7285], ["N", 0.5953, 0.7377, 0.8798], ["Si", 0.9039, 0.0785, 0.9586], ["Si", 0.1248, 0.9667, 0.9755], ["O", 0.1878, 0.2705, 0.1163], ["O", 0.4987, 0.121, 0.2478], ["Ga", 0.6776, 0.9292, 0.382], ["O", 0.3927, 0.7309, 0.5689], ["Ga", 0.9189, 0.5674, 0.4144], ["Ga", 0.269, 0.6559, 0.2954], ["O", 0.7536, 0.0133, 0.6558], ["Ga", 0.863, 0.121, 0.6189], ["N", 0.6029, 0.1572, 0.8519], ["Ga", 0.6033, 0.4374, 0.1391], ["O", 0.0215, 0.9591, 0.4655], ["O", 0.2306, 0.555, 0.181], ["O", 0.2457, 0.0148, 0.9597], ["O", 0.004, 0.8331, 0.6663], ["Ga", 0.0944, 0.8248, 0.1788], ["O", 0.9248, 0.2805, 0.2171], ["O", 0.4994, 0.4968, 0.6451], ["Ga", 0.2071, 0.217, 0.2555], ["O", 0.1733, 0.4644, 0.7559], ["O", 0.6416, 0.5444, 0.0254], ["O", 0.4471, 0.9317, 0.1455], ["N", 0.8779, 0.6106, 0.2459], ["Ga", 0.9433, 0.8434, 0.4016], ["O", 0.3865, 0.0888, 0.7851], ["O", 0.8334, 0.6375, 0.0113], ["N", 0.9021, 0.1721, 0.4866], ["Ga", 0.4479, 0.7114, 0.8905], ["O", 0.3918, 0.7017, 0.0301], ["O", 0.2326, 0.643, 0.4344], ["Ga", 0.3821, 0.9415, 0.7129], ["O", 0.0908, 0.2347, 0.3465], ["Si", 0.4123, 0.1839, 0.3234], ["O", 0.8012, 0.2203, 0.7218], ["N", 0.9981, 0.4465, 0.048], ["Ga", 0.2815, 0.0141, 0.4819], ["O", 0.4084, 0.5565, 0.8323], ["Si", 0.5484, 0.0133, 0.1803], ["Ga", 0.0821, 0.6932, 0.9439], ["N", 0.6644, 0.9647, 0.2409], ["O", 0.5353, 0.5706, 0.4326], ["N", 0.2817, 0.4464, 0.0051], ["N", 0.7614, 0.5927, 0.4279]]}, "run_times": ["r²SCAN and HSE06 on the channel's crystal in our DFT code (8 atoms): 46 s on 16 vCPUs (Intel Xeon).", "melt, quench and vibrations of the glass with PET-MAD, 6 runs (125 atoms): 1,916 to 2,799 s each on 4 vCPUs (AMD EPYC).", "r²SCAN relaxation of the glass in our DFT code, 6 runs (125 atoms): 270 to 774 s each on 16 vCPUs (AMD EPYC, Intel Xeon).", "levels of the glass in our DFT code, once with HSE06 and twice with dielectric-dependent PBE0, 6 runs (125 atoms): 382 to 780 s each on 16 vCPUs (AMD EPYC).", "melt and quench of the insulator on the channel with PET-MAD, 10 runs (258 atoms): 721 to 1,705 s each on 16 vCPUs (AMD EPYC, Intel Xeon).", "r²SCAN relaxation of the stack in our DFT code, 10 runs (258 atoms): 354 to 701 s each on 16 vCPUs (AMD EPYC, Intel Xeon)."]}